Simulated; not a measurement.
{"material": "amorphous Ga₀.₆La₀.₄O₁.₅ on 4H-SiC", "family": "amorphous insulators on GaN and silicon carbide", "design": {"channel": "4H-SiC", "host": "Ga", "guest": "La", "share": 0.4, "nitrogen": 0}, "what": "one cell of amorphous Ga₀.₆La₀.₄O₁.₅", "formula": "Ga25La17O63", "method": "Quenched from the melt with the learned potential PET-MAD, which also gave the vibrations, and relaxed with its cell in r²SCAN (our DFT code). The gap with vibrations is from one snapshot, so its difference from the gap at rest is noisy. A gap is at Γ. It passes over one filled level for every 20 anions, and up to as many empty ones that are spread over fewer than ten atoms. The optical permittivity is from r²SCAN in VASP.", "check_against_measurements": {"summary": "Barriers for holes were compared with 18 photoemission values from three groups, mostly of simple oxides on GaN. A change of insulator within one group's values was 0.63 eV off, against 1.03 eV for predicting no change, but among the metal oxides alone it was hardly better than predicting no change. Barriers for electrons failed the same check (1.6 eV off, no better than no change), and oxynitrides, the interface's own dipole and the other properties are unchecked.", "properties": {"barrier for holes": {"bar": "missed, with an error in a change of 0.63 eV, where 0.5 was allowed and predicting no change gives 1.03", "least_change_taken_as_resolved": "0.65 eV"}}, "failed": {"barrier for electrons": "an error in a change of 1.63 eV, against a bar of 0.50 and 1.60 for predicting no change"}}, "known_limit": "Against 12 measured cases on GaN and SiC, ten of this method's conduction edges were within about 0.8 eV, as often high as low. MgO's was about 3 eV too low, and that of an oxide of Al and Ti 1.5 eV too high. So a change in the barrier for electrons between insulators was no better than predicting none.", "caveats": ["By our own rule, a cell is partly crystallised if its cations' strongest Bragg peak is over half a perfect crystal's. Glassy ones have 0.15 to 0.4 of it, and some lie between.", "The hybrid's gaps of these glasses can miss those of real films by about 2 eV either way. Silica's is 9.9 eV against a measured 8.9 (Afanas'ev and Stesmans, 2000), and MgO's barriers on GaN are 2.3 eV for holes and 0.1 for electrons, against a measured 1.2 and 2.8 (Supardan and colleagues, 2019)."], "quench_ps": 13.8, "partly_crystallised": false, "density_g_cm3": 5.248, "optical_permittivity_zz": 3.57, "gap_ev": {"r2scan": 3.374, "hse06": 4.407, "dielectric_dependent_pbe0": 5.418, "dielectric_dependent_pbe0_with_vibrations": 5.307}, "cations": {"Ga": {"anions_around": 4.24, "median_bond_angstrom": 1.859}, "La": {"anions_around": 6.765, "median_bond_angstrom": 2.492}}, "largest_force_left_ev_angstrom": 0.04, "structure_from_learned_potential": {"lattice_angstrom": [[11.741, 0.0, 0.0], [0.0, 11.741, 0.0], [0.0, 0.0, 11.741]], "sites_fractional": [["O", 0.2604, 0.9, 0.3027], ["Ga", 0.8065, 0.1277, 0.2626], ["Ga", 0.5598, 0.891, 0.9216], ["La", 0.217, 0.4606, 0.438], ["Ga", 0.3153, 0.2186, 0.207], ["Ga", 0.0947, 0.21, 0.3596], ["O", 0.6966, 0.2472, 0.2962], ["O", 0.4335, 0.2002, 0.6841], ["O", 0.0915, 0.0484, 0.3139], ["O", 0.2928, 0.2652, 0.892], ["O", 0.678, 0.4991, 0.8637], ["O", 0.1879, 0.9758, 0.0794], ["La", 0.0333, 0.817, 0.8222], ["La", 0.9689, 1.0, 0.4695], ["O", 0.8025, 0.9028, 0.0561], ["La", 0.5811, 0.6441, 0.2241], ["Ga", 0.6235, 0.4097, 0.3756], ["La", 0.9873, 0.3184, 0.1497], ["Ga", 0.049, 0.4442, 0.8912], ["Ga", 0.8349, 0.7572, 0.004], ["O", 0.1872, 0.6167, 0.308], ["O", 0.1883, 0.2314, 0.1049], ["O", 0.0079, 0.2986, 0.9327], ["O", 0.7789, 0.013, 0.376], ["O", 0.4283, 0.4456, 0.7754], ["Ga", 0.689, 0.9119, 0.1639], ["Ga", 0.7168, 0.5695, 0.5356], ["O", 0.8083, 0.8937, 0.5689], ["O", 0.5963, 0.4442, 0.2233], ["La", 0.8571, 0.2884, 0.5223], ["O", 0.6875, 0.8132, 0.2839], ["O", 0.9874, 0.7356, 0.9915], ["La", 0.2818, 0.5824, 0.7356], ["O", 0.7566, 0.6474, 0.0867], ["O", 0.1738, 0.4684, 0.993], ["Ga", 0.1371, 0.0245, 0.6734], ["O", 0.6704, 0.0646, 0.1783], ["Ga", 0.7183, 0.8616, 0.437], ["La", 0.4736, 0.7025, 0.5238], ["O", 0.386, 0.7914, 0.7006], ["O", 0.0391, 0.5234, 0.4973], ["O", 0.9251, 0.2081, 0.3412], ["O", 0.9908, 0.6995, 0.6673], ["La", 0.1443, 0.6585, 0.0735], ["Ga", 0.559, 0.2516, 0.6022], ["O", 0.9017, 0.1258, 0.1319], ["O", 0.4062, 0.9183, 0.9227], ["O", 0.8004, 0.7466, 0.8487], ["O", 0.435, 0.1178, 0.1995], ["Ga", 0.9891, 0.535, 0.6474], ["La", 0.3773, 0.9323, 0.1247], ["O", 0.0612, 0.2217, 0.515], ["O", 0.7912, 0.6955, 0.4709], ["O", 0.5929, 0.5724, 0.4126], ["La", 0.8116, 0.3096, 0.8376], ["Ga", 0.9026, 0.7671, 0.563], ["O", 0.057, 0.7908, 0.2114], ["Ga", 0.2706, 0.3476, 0.022], ["Ga", 0.2652, 0.0294, 0.4059], ["O", 0.9728, 0.3714, 0.6814], ["O", 0.6224, 0.1097, 0.5754], ["O", 0.7607, 0.4409, 0.4524], ["Ga", 0.1028, 0.2872, 0.6525], ["O", 0.8259, 0.5458, 0.6645], ["O", 0.9623, 0.5227, 0.1553], ["O", 0.2591, 0.1872, 0.3528], ["O", 0.8416, 0.1811, 0.6828], ["O", 0.1375, 0.1648, 0.7392], ["O", 0.4333, 0.7229, 0.3301], ["O", 0.2176, 0.7269, 0.8788], ["Ga", 0.2858, 0.7364, 0.2878], ["La", 0.1337, 0.1168, 0.9372], ["Ga", 0.851, 0.05, 0.0066], ["La", 0.9808, 0.6472, 0.3319], ["O", 0.6147, 0.9365, 0.7927], ["O", 0.5986, 0.5899, 0.6428], ["O", 0.9595, 0.0047, 0.9023], ["O", 0.5781, 0.8776, 0.5029], ["O", 0.3131, 0.7429, 0.1308], ["O", 0.4085, 0.0298, 0.4629], ["O", 0.1084, 0.3559, 0.3012], ["O", 0.7858, 0.365, 0.0631], ["O", 0.5732, 0.8494, 0.0691], ["Ga", 0.12, 0.9303, 0.2135], ["Ga", 0.3462, 0.3079, 0.7516], ["Ga", 0.5801, 0.4718, 0.7449], ["La", 0.6092, 0.2807, 0.1218], ["O", 0.1781, 0.9961, 0.5297], ["O", 0.2364, 0.3716, 0.6504], ["O", 0.6516, 0.3423, 0.688], ["O", 0.9942, 0.9583, 0.6701], ["O", 0.7531, 0.136, 0.9188], ["O", 0.9916, 0.8097, 0.4399], ["Ga", 0.835, 0.5142, 0.0601], ["Ga", 0.7913, 0.5956, 0.8113], ["O", 0.2017, 0.9543, 0.7995], ["O", 0.9004, 0.5132, 0.9087], ["Ga", 0.3093, 0.8422, 0.8261], ["La", 0.7985, 0.0098, 0.7415], ["La", 0.4743, 0.9908, 0.6444], ["La", 0.5695, 0.0973, 0.3769], ["O", 0.0943, 0.5334, 0.7727], ["O", 0.308, 0.5938, 0.548], ["O", 0.384, 0.3437, 0.1306], ["O", 0.5323, 0.3069, 0.4553]]}, "structure_after_r2scan": {"lattice_angstrom": [[11.955, -0.109, 0.163], [-0.109, 11.513, 0.029], [0.163, 0.029, 11.756]], "sites_fractional": [["O", 0.2565, 0.9047, 0.306], ["Ga", 0.8044, 0.1341, 0.2702], ["Ga", 0.5609, 0.8897, 0.9234], ["La", 0.2064, 0.4574, 0.445], ["Ga", 0.3144, 0.219, 0.1993], ["Ga", 0.0973, 0.2106, 0.3552], ["O", 0.6948, 0.2502, 0.2952], ["O", 0.4405, 0.195, 0.6869], ["O", 0.0697, 0.0552, 0.3035], ["O", 0.2931, 0.2529, 0.8908], ["O", 0.6797, 0.501, 0.8642], ["O", 0.189, 0.9772, 0.0805], ["La", 0.037, 0.8019, 0.8182], ["La", 0.9556, 0.0163, 0.4706], ["O", 0.7954, 0.9035, 0.0554], ["La", 0.5755, 0.6395, 0.2229], ["Ga", 0.631, 0.3992, 0.3687], ["La", 0.9903, 0.3193, 0.1445], ["Ga", 0.0491, 0.4412, 0.8728], ["Ga", 0.8374, 0.7592, 0.0032], ["O", 0.1798, 0.6177, 0.3198], ["O", 0.1867, 0.2319, 0.1028], ["O", 0.0106, 0.2963, 0.9373], ["O", 0.7722, 0.0113, 0.3735], ["O", 0.4357, 0.4422, 0.7837], ["Ga", 0.6819, 0.9115, 0.1641], ["Ga", 0.7126, 0.5683, 0.5277], ["O", 0.7989, 0.9007, 0.5699], ["O", 0.594, 0.4385, 0.2205], ["La", 0.8842, 0.3235, 0.5289], ["O", 0.6791, 0.8103, 0.2838], ["O", 0.9878, 0.7392, 0.9953], ["La", 0.2875, 0.5775, 0.7481], ["O", 0.7562, 0.6458, 0.0837], ["O", 0.1796, 0.4686, 0.9689], ["Ga", 0.1341, 0.0147, 0.6679], ["O", 0.6643, 0.0664, 0.1805], ["Ga", 0.7142, 0.8605, 0.4361], ["La", 0.4702, 0.6924, 0.5227], ["O", 0.3895, 0.7824, 0.7052], ["O", 0.024, 0.5101, 0.5016], ["O", 0.9205, 0.211, 0.3578], ["O", 0.9817, 0.7065, 0.6557], ["La", 0.1422, 0.6559, 0.0717], ["Ga", 0.5676, 0.2475, 0.6045], ["O", 0.8935, 0.1313, 0.1363], ["O", 0.4113, 0.9239, 0.9152], ["O", 0.814, 0.7475, 0.8457], ["O", 0.432, 0.1168, 0.1983], ["Ga", 0.9916, 0.545, 0.6524], ["La", 0.3722, 0.9339, 0.1198], ["O", 0.0803, 0.2556, 0.5107], ["O", 0.7887, 0.6989, 0.4701], ["O", 0.5931, 0.5685, 0.4105], ["La", 0.8136, 0.3123, 0.8377], ["Ga", 0.8948, 0.7785, 0.5598], ["O", 0.0606, 0.7891, 0.2114], ["Ga", 0.2691, 0.3472, 0.014], ["Ga", 0.2719, 0.0311, 0.4113], ["O", 0.9961, 0.3771, 0.7134], ["O", 0.6242, 0.103, 0.5745], ["O", 0.7627, 0.4428, 0.4425], ["Ga", 0.1137, 0.2851, 0.6603], ["O", 0.8299, 0.531, 0.6645], ["O", 0.961, 0.5247, 0.1526], ["O", 0.2568, 0.1829, 0.3459], ["O", 0.8524, 0.1855, 0.6708], ["O", 0.135, 0.1548, 0.7378], ["O", 0.4244, 0.7138, 0.3321], ["O", 0.2225, 0.7266, 0.889], ["Ga", 0.2813, 0.7363, 0.2919], ["La", 0.1305, 0.1128, 0.9367], ["Ga", 0.8503, 0.0526, 0.0098], ["La", 0.9795, 0.6517, 0.3333], ["O", 0.6241, 0.9301, 0.795], ["O", 0.6032, 0.5877, 0.6414], ["O", 0.9577, 0.0044, 0.905], ["O", 0.5738, 0.8715, 0.5012], ["O", 0.3069, 0.742, 0.1354], ["O", 0.4056, 0.0271, 0.4757], ["O", 0.1089, 0.3579, 0.2937], ["O", 0.7857, 0.3632, 0.059], ["O", 0.5664, 0.8486, 0.0708], ["Ga", 0.1199, 0.9339, 0.218], ["Ga", 0.3546, 0.3026, 0.7552], ["Ga", 0.585, 0.4698, 0.7477], ["La", 0.6126, 0.2731, 0.116], ["O", 0.1611, 0.0111, 0.5177], ["O", 0.2436, 0.3727, 0.6668], ["O", 0.6549, 0.3375, 0.6943], ["O", 0.9918, 0.9489, 0.6693], ["O", 0.7558, 0.1372, 0.9201], ["O", 0.9789, 0.8227, 0.4319], ["Ga", 0.8376, 0.5143, 0.0575], ["Ga", 0.7955, 0.5943, 0.8085], ["O", 0.2025, 0.9452, 0.7894], ["O", 0.9023, 0.5116, 0.9042], ["Ga", 0.3116, 0.8418, 0.8276], ["La", 0.8065, 0.0103, 0.7456], ["La", 0.4848, 0.9839, 0.6526], ["La", 0.5654, 0.0946, 0.3797], ["O", 0.0924, 0.5648, 0.7738], ["O", 0.3023, 0.5889, 0.5559], ["O", 0.3815, 0.3453, 0.119], ["O", 0.5389, 0.3012, 0.4588]]}, "run_times": ["r²SCAN and HSE06 on the channel's crystal in our DFT code (8 atoms): 8 s on 16 vCPUs (Intel Xeon).", "melt, quench and vibrations of the glass with PET-MAD, 6 runs (105 atoms): 949 to 1,960 s each on 4 vCPUs (AMD EPYC, Intel Xeon).", "r²SCAN relaxation of the glass in our DFT code, 6 runs (105 atoms): 133 to 322 s each on 16 vCPUs (AMD EPYC).", "levels of the glass in our DFT code, once with HSE06 and twice with dielectric-dependent PBE0, 6 runs (105 atoms): 443 to 688 s each on 16 vCPUs (AMD EPYC, Intel Xeon).", "melt and quench of the insulator on the channel with PET-MAD, 10 runs (280 atoms): 864 to 2,661 s each on 16 vCPUs (AMD EPYC, Intel Xeon).", "r²SCAN relaxation of the stack in our DFT code, 10 runs (376 atoms): 173 to 838 s each on 16 vCPUs (Intel Xeon)."]}